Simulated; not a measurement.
{"formula": "C6H8CdN10S2", "space_group": "P2_1/c", "property": "effective masses", "method": {"name": "r²SCAN+rVV10 without spin–orbit coupling or phonons, as the bare bands' conductivity masses, averaged over each edge's carriers at 300 K", "program": "The DFT code and BoltzTraP2 26.3.1"}, "notes": ["A carrier's mass is the harmonic mean over directions.", "The distance to the next band is the least at one k-point, among the states within 0.1 eV of the edge.", "Coordinates of k are in the reciprocal axes of the conventional cell.", "The remaining notes are on the crystal's structure and ground state.", "The gap in r²SCAN+rVV10 is typically 20 to 30% too narrow, by our tests."], "caution": "Some of these results are doubtful; see the notes after them.", "structure": {"cell": {"a": 9.78, "b": 5.633, "c": 13.561, "beta": 124.57}, "sites": [["Cd", "2a", 0, 0, 0], ["C", "4e", 0.0687, 0.0034, 0.6451], ["C", "4e", 0.3529, 0.2142, 0.5815], ["C", "4e", 0.481, 0.0093, 0.8789], ["N", "4e", 0.1056, 0.6748, 0.1207], ["N", "4e", 0.2722, 0.0876, 0.0661], ["N", "4e", 0.3723, 0.5996, 0.8637], ["N", "4e", 0.377, 0.6007, 0.5905], ["N", "4e", 0.4914, 0.7322, 0.3843], ["H", "4e", 0.3318, 0.6469, 0.9157], ["H", "4e", 0.3085, 0.0339, 0.5719], ["H", "4e", 0.371, 0.1087, 0.8535], ["H", "4e", 0.2738, -0.1189, 0.2766], ["S", "4e", 0.0245, 0.2512, 0.1843]], "relaxed_in": "r²SCAN+rVV10", "starting_structure": "a measured one from the Crystallography Open Database"}, "values": {"electron_mass_mₑ": 3.8, "electron_masses_by_direction_mₑ": {"along b": 2.0, "at 8° from the normal to the ab plane": 4.5, "at 8° from a": 14}, "electron_density_of_states_mass_mₑ": 4.2, "effective_density_of_conduction_states_at_300_K_per_cm3": 2.2e+20, "conduction_bottom_at": "Γ", "distance_to_the_next_conduction_band_eV": 0.0, "hole_mass_mₑ": 5.5, "hole_masses_by_direction_mₑ": {"along b": 3.7, "along c": 4.1, "normal to the bc plane": 38}, "hole_density_of_states_mass_mₑ": 6.5, "effective_density_of_valence_states_at_300_K_per_cm3": 4.2e+20, "valence_top_at": "zone-boundary point k = (0.5, 0, 0)", "distance_to_the_next_valence_band_eV": 0.0}, "ground_state": {"method": "r²SCAN+rVV10", "program": "dft", "energy_above_hull_meV_per_atom": 287, "magnetic_order": "none"}, "notes_on_the_results": {"notes": ["The remaining notes are on the crystal's structure and ground state.", "Its volume ends 7% smaller than in the measured structure from which it began. The calculation leaves out thermal and zero-point expansion."], "on_the_method": {"known_error": "We have no test on bands as narrow as its electrons' and holes', whose masses depend strongly on the functional, and whose real carriers often hop as small polarons."}}, "run_times": {"this_property": ["r²SCAN+rVV10 single point with band energies, 7 runs (54 atoms, 18 k-points): from 9 s (bands at 1 k-point) to 80 s (bands at 320 k-points) on 16 vCPUs (AMD EPYC), summing to 5.7 min.", "BoltzTraP2, band interpolation and Boltzmann transport (54 atoms, 16 bands, 553 irreducible k-points): 25 s on 4 vCPUs (AMD EPYC).", "Together these used 93 vCPU-minutes."]}}